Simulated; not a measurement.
{"formula": "Zr2Cu2Sn", "space_group": "Cmmm", "property": "Bader charges", "method": {"name": "r²SCAN, with Bader's analysis of the density", "program": "our DFT code", "known_error": "In our tests on over 100 crystals, our DFT code's and VASP's mean charges of an element differed by 0.01 e in the median, and by about 0.3 e at most, in perchlorates, where our DFT code's match a calculation with all the electrons."}, "notes": ["A Bader charge is not an oxidation state: in a salt it's usually smaller, and in an alloy it also counts how the atoms share the space.", "Our own script averages the atoms' charges, and gives any maximum of the density on a bond between two like atoms of a non-metal or metalloid to those atoms.", "Electrons between the atoms, as in an electride, count as an atom's unless the density has a maximum there.", "The values leave out spin–orbit coupling."], "values": {"mean_charges_e": {"Zr": 1.34, "Cu": -0.9, "Sn": -0.89}, "mean_basin_volumes_Å3": {"Zr": 15.7, "Cu": 16.2, "Sn": 25.9}}, "structure": {"cell": {"a": 4.22, "b": 13.18, "c": 3.23}, "sites": [["Zr", "4i", 0, 0.1298, 0], ["Cu", "4j", 0, 0.2992, 0.5], ["Sn", "2c", 0.5, 0, 0.5]], "relaxed_in": "r²SCAN", "starting_structure": "a calculated one from the Alexandria database"}, "ground_state": {"method": "r²SCAN", "program": "our DFT code", "energy_above_hull_meV_per_atom": 65, "magnetic_order": "none"}, "run_times": {"this_property": ["Our DFT code, r²SCAN single point with Bader charges (5 atoms, 960 k-points): 21 s on 4 vCPUs (AMD EPYC)."]}}